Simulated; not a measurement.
{"step": "Ru(C2H4)Cl(CO)3* → RuCl(CO)3* + C2H4*", "face": "RuAl(110)", "about": "Part of a network of reactions for the thermal atomic layer deposition of RuAl on itself. The slab was cut from the crystal at rev-vdW-DF2's lattice (a = 2.993 Å), and is 6.3 Å thick, with its lowest 50% of atoms held and Al and Ru outermost. In rev-vdW-DF2 its surface energy is 42% above that of the lowest face that was tried, (100), at chemical potentials midway between those of the film's equilibria with its two neighbouring solids. In rev-vdW-DF2's tests of this slab with Cl, CO and an adatom, a finer k-mesh than the energies' moved an energy of adsorption by up to 0.007 eV (0.4%), a wider cell (where the site was the same) by 0.01 eV (0.6%), and more held layers by 0.05 eV (2.7%), where the percentages are of those energies' mean size. The clean slab has no moment in rev-vdW-DF2, but r²SCAN+rVV10 has a magnetic state that is 1 meV an atom lower, which isn't used.", "method": "Plane-wave PAW DFT in our DFT code. rev-vdW-DF2 made the structures and vibrations, from starts that learned potentials proposed, and r²SCAN+rVV10, optB88-vdW and RPBE are single points on those structures. optB88-vdW is close kin to rev-vdW-DF2, so their agreement shows little, and RPBE has no dispersion, so it binds large fragments too weakly. A star marks what is adsorbed. Each fragment is alone in its cell on a clean face, where a film that grows is crowded and rough. Energies are electronic, with no zero-point energy unless they say so. The slab is Al56Ru56, with its lowest 56 atoms held, in a cell of 1.77 nm² by 27.5 Å, with a dipole correction. Its k-mesh is 2×2 shifted for structures and 3×3 shifted for energies, which are extrapolated from a Gaussian smearing of 0.2 eV. Each energy had a search for lower electronic states. rev-vdW-DF2's also tested for a magnet, and the other methods have spin only where it found one. Wavenumbers are with the slab held still, so by the reduced mass the stretch of a bond to one of its atoms is too low, by up to about half where that atom is much the lighter. Reactants and products are each at their lowest found, and apart, from runs that aren't among those timed here. Atoms count as bonded within 1.22 times the sum of their covalent radii plus 0.1 Å, and hollows of different stacking aren't told apart.", "search": "The learned potential PET-MAD began 64 scans, and refined the lowest. Another learned potential climbed from 32 copies of the lowest tops. DFT tried 4 of the lowest paths, and a lower one may exist. Moves between sites and conformers are taken to be faster than the step. One calculator jumped between all these structures, which is the likely cause of any warning on its trajectory's energy.", "known_errors": ["Against 15 barriers of small molecules on Ru, Rh, Ir and NiAl, derived from measurements (three are those of functionals that match molecular beams, one of them RPBE), the mean absolute error was 0.41 eV (46% of the mean size) in rev-vdW-DF2, 0.50 (55%) in r²SCAN+rVV10, 0.35 (39%) in optB88-vdW and 0.16 (18%) in RPBE. On average rev-vdW-DF2 put the 7 from the gas 0.56 eV (77%) too low, the 5 splittings on the surface 0.29 eV (31%) too low and the 3 recombinations 0.28 eV (22%) too high. In rev-vdW-DF2, 29 differences between them of over 0.2 eV (0.87 on average) were 58% off, and 86% had the right sign. So rev-vdW-DF2 missed our pass mark (0.2 eV and 25%, with differences under 50% off and 85% right in sign). RPBE met it. Trends between faces are barely tested. No measured case had a halogen, a precursor or a large ligand, or was on Mo or a silicide.", "In all 26 whole reactions that were checked against tabulated enthalpies (of metal halides, carbonyls and RuO₄), all four methods put the way from the gaseous precursor to the film too far uphill, by a mean 1.6 to 1.9 eV a molecule (47% to 57% of the mean size). Their spread doesn't show this error, and how it's shared among the steps is unknown.", "A random 162 steps were searched again on PET-MAD alone, about three times as hard and from another seed. In rev-vdW-DF2 its top was over 0.1 eV lower (about 14% of a typical barrier) in 24, and that much higher in 11. Only 10 of the lower ones were converged saddles that lead to the products, and those were at most 0.5 eV lower.", "As a test of the program alone, VASP made r²SCAN+rVV10 single points on the same structures for 1099 steps of smaller fragments without spin. Its barriers differed from our DFT code's by a mean 0.004 eV (0.6% of their mean size), and by at most 0.03."], "outcome": "In DFT a rough band between a minimum of the reactants and one of the products showed no saddle above both, so the top is the highest minimum on it.", "top_above_the_reactants_eV": {"rev-vdW-DF2": 1.1, "r²SCAN+rVV10": 1.26, "optB88-vdW": 1.08, "RPBE": 0.48, "range": "0.78 eV, 80% of their mean size (0.18 eV without RPBE)"}, "reaction_energy_eV": {"rev-vdW-DF2": -0.31, "r²SCAN+rVV10": -0.35, "optB88-vdW": -0.2, "RPBE": -0.2, "range": "0.15 eV, 57% of their mean size (0.15 eV without RPBE)", "signs": "agree"}, "rates": {"about": "By transition-state theory, at kT/h over the highest in free energy of the top and the two sides, with no tunnelling, diffusion or count of equivalent paths. Where two fragments meet, a constant is per site, and is to be multiplied by both coverages. The adsorbate's atoms vibrate harmonically on a rigid slab, with imaginary modes and those under 50 cm⁻¹ raised to that, which understates the entropy of what is loosely bound.", "°C": [200, 300, 400], "forward": {"rev-vdW-DF2_zero_point_change_to_the_top_eV": -0.08, "rev-vdW-DF2_prefactor_over_the_top_at_300_°C_per_s": "3.0e+16", "log10_rate_constant_per_s": {"rev-vdW-DF2": [5.4, 7.5, 9.0], "r²SCAN+rVV10": [3.7, 6.1, 7.8], "optB88-vdW": [5.6, 7.7, 9.1], "RPBE": [12.0, 12.9, 13.1], "range": [8.3, 6.8, 5.3], "range_without_RPBE": [1.9, 1.6, 1.3]}}, "backward": {"rev-vdW-DF2_zero_point_change_to_the_top_eV": 0.0, "rev-vdW-DF2_prefactor_over_the_top_at_300_°C_per_s": "2.9e+16", "log10_rate_constant_per_s": {"rev-vdW-DF2": [1.2, 4.0, 6.1], "r²SCAN+rVV10": [-0.9, 2.3, 4.5], "optB88-vdW": [2.6, 5.2, 7.0], "RPBE": [9.1, 10.5, 11.1], "range": [10.0, 8.2, 6.6], "range_without_RPBE": [3.5, 2.9, 2.5]}}}, "in_rev-vdW-DF2": {"apart": {"Ru(C2H4)Cl(CO)3*": "Ru to 2 Al and 2 Ru; C to 1 Al and 2 Ru (×3); O to 1 Ru (×2); Cl to 2 Ru", "RuCl(CO)3*": "Ru to 2 Al and 2 Ru; C to 1 Al and 2 Ru (×3); O to 1 Ru (×2); Cl to 2 Ru", "C2H4*": "C to 1 Ru; C to 1 Al and 2 Ru; H to 1 Ru"}, "along_the_path": {"before": {"eV_against_the_top_on_the_structures_mesh": -1.08, "parting_Ru1–C2_Å": 2.28, "bonded": "Ru to 2 Al and 2 Ru; C to 1 Al and 2 Ru (×3); O to 1 Ru (×2); Cl to 2 Ru"}, "top": {"eV_against_the_top_on_the_structures_mesh": 0.0, "parting_Ru1–C2_Å": 6.87, "bonded": "Ru to 2 Al and 2 Ru; C to 1 Al and 2 Ru (×3); O to 1 Ru (×2); Cl to 2 Ru"}, "after": {"eV_against_the_top_on_the_structures_mesh": 0.0, "parting_Ru1–C2_Å": 6.87, "bonded": "Ru to 2 Al and 2 Ru; C to 1 Al and 2 Ru (×3); O to 1 Ru (×2); Cl to 2 Ru"}}, "at_the_top": {"bonds_to_the_slab_Å": {"Ru1–Al(s)": [2.52, 2.53], "Ru1–Ru(s)": [2.7, 2.83], "C8–Ru(s)": [2.1, 2.2], "C8–Al(s)": [2.29], "O9–Ru(s)": [2.27], "C10–Ru(s)": [2.1, 2.22], "C10–Al(s)": [2.31], "O11–Ru(s)": [2.28], "C12–Ru(s)": [1.97, 2.08], "C12–Al(s)": [2.41], "Cl14–Ru(s)": [2.5, 2.6]}, "own_bonds_Å": {"C2–C5": 1.33, "Ru1–C8": 2.02, "C8–O9": 1.24, "Ru1–C10": 2.02, "C10–O11": 1.24, "Ru1–C12": 2.53, "Ru1–O13": 2.25, "C12–O13": 1.24, "Ru1–Cl14": 2.56}, "bader_charge_e": -2.56, "bader_charges_e": {"Ru1": 0.09, "C2": -0.04, "C5": -0.04, "C8": 0.29, "O9": -1.05, "C10": 0.32, "O11": -1.05, "C12": 0.39, "O13": -1.08, "Cl14": -0.47}, "work_function_eV": {"clean": 4.91, "with_it": 5.26}, "d_band_centre_of_the_bonded_atoms_when_clean_eV": -0.83, "largest_move_of_a_slab_atom_Å": 0.24, "wavenumbers_cm-1": "22i 17 29 31 47 59 83 119 133 146 158 170 177 189 228 232 249 277 317 334 376 377 379 396 444 453 548 811 936 938 1034 1207 1340 1429 1461 1488 1495 1640 3042 3057 3114 3142", "structure_Å": "Ru1 0.00 0.00 1.85; C2 -1.14 2.32 8.21; H3 -1.43 3.32 7.88; H4 -1.94 1.60 8.35; C5 0.13 2.01 8.44; H6 0.94 2.73 8.31; H7 0.42 1.01 8.78; C8 0.35 1.96 1.54; O9 0.86 2.84 2.26; C10 -1.97 0.34 1.57; O11 -2.98 0.16 2.27; C12 -0.20 -2.49 1.44; O13 -0.32 -2.09 2.61; Cl14 2.45 -0.66 2.17; Al(s) 1.31 0.76 -0.16; Al(s) -1.18 -0.98 -0.16; Ru(s) 1.31 -1.85 0.15; Ru(s) -1.23 1.73 0.17; Ru(s) 1.24 3.34 0.07; Ru(s) -3.58 -0.04 0.08; Ru(s) -1.13 -3.56 0.08; Ru(s) 3.70 -0.15 0.07"}}, "notes": ["Whatever has over nine atoms other than H is in a wider cell than the rest. Each energy is taken against its own cell's clean slab."], "doubts": ["Some of these results are doubtful; see the notes after them."], "notes_on_the_results": {"doubts": ["Ru(C2H4)Cl(CO)3* has a ligand that touches its Ru only by another atom than the usual C, which is 2.60 Å away."]}, "run_times": ["a search for a fragment's poses with the learned potential PET-MAD (126 atoms): 1,382 s on 16 vCPUs (Intel Xeon).", "a search for a step's saddles with the learned potential PET-MAD (126 atoms): 4,742 s on 16 vCPUs (Intel Xeon).", "rev-vdW-DF2 search for a saddle and its ends in our DFT code, with the learned potential PET-MAD choosing the steps (126 atoms): 3,440 s on 16 vCPUs (AMD EPYC).", "rev-vdW-DF2 relaxation of a slab in our DFT code (112 atoms): 59 s on 16 vCPUs (Intel Xeon).", "rev-vdW-DF2 single point on a slab in our DFT code, with a search for lower electronic states, 3 runs (112 to 126 atoms): 66 to 972 s each on 16 vCPUs (AMD EPYC, Intel Xeon).", "r²SCAN+rVV10 single point on a slab in our DFT code, with a search for lower electronic states, 2 runs (112 to 126 atoms): 235 to 532 s each on 16 vCPUs (AMD EPYC, Intel Xeon).", "optB88-vdW single point on a slab in our DFT code, with a search for lower electronic states, 2 runs (112 to 126 atoms): 111 to 145 s each on 16 vCPUs (AMD EPYC, Intel Xeon).", "RPBE single point on a slab in our DFT code, with a search for lower electronic states, 2 runs (112 to 126 atoms): 84 to 107 s each on 16 vCPUs (Intel Xeon).", "searches for saddles and their ends with a learned potential, and not DFT (126 atoms): 26 s on one shared H100.", "rev-vdW-DF2 force constants of an adsorbate by finite differences in our DFT code, 3 runs (126 atoms): 1,270 to 2,395 s each on 16 vCPUs (AMD EPYC, Intel Xeon)."]}